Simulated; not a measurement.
{"formula": "Ba3Zn2(BO3)3F", "space_group": "Pnma", "property": "lattice thermal conductivity", "of": {"temperature_K": 300}, "method": {"name": "harmonic phonons by finite displacements in r²SCAN", "program": "Our DFT code for the forces and phonopy 4.13 for the interpolation, with our own scripts for the force constants and sums", "known_error": "In our tests of r²SCAN, 11 of 136 crystals with a measured structure had an imaginary mode, and in 7 crystals whose lowest mode was at 20i to 73i cm⁻¹, VASP's lay within 9 cm⁻¹ of it."}, "notes": ["The remaining notes are on the crystal's structure and ground state.", "The gap in r²SCAN is typically 20 to 30% too narrow, by our tests."], "caution": "Some of these results are doubtful; see the notes after them.", "values": {"conductivity_W_per_m_K": null}, "structure": {"cell": {"a": 8.126, "b": 17.39, "c": 7.137}, "sites": [["Ba", "4c", 0.1841, 0.25, 0.1371], ["Ba", "8d", 0.039, 0.1215, 0.6537], ["Zn", "8d", 0.0688, 0.5822, 0.909], ["B", "4c", 0.3083, 0.25, 0.5619], ["B", "8d", 0.2507, 0.0392, 0.0977], ["O", "4c", 0.2513, 0.25, 0.742], ["O", "8d", 0.0888, 0.5506, 0.6547], ["O", "8d", 0.1632, 0.0996, 0.0213], ["O", "8d", 0.1638, 0.6828, 0.9625], ["O", "8d", 0.1831, 0.5328, 0.115], ["F", "4c", -0.0054, 0.25, 0.4364]], "relaxed_in": "r²SCAN", "starting_structure": "a calculated one from the Materials Project"}, "ground_state": {"method": "r²SCAN", "program": "our DFT code", "energy_above_hull_meV_per_atom": 10, "magnetic_order": "none"}, "notes_on_the_results": {"notes": ["No conductivity was calculated, since the Boltzmann equation needs every phonon to be real.", "There are imaginary modes at 4 of the 8 wavevectors that were calculated. The lowest calculated mode is 19i cm⁻¹ at Γ. It has 59% of its kinetic energy on O and 37% on Ba. O moves furthest. So the crystal would probably distort at 0 K, unless zero-point motion prevents it. Heat can make such a structure stable, which harmonic phonons can't show."]}, "run_times": {"this_property": ["Our DFT code, r²SCAN single point, 255 runs: from 36 s (72 atoms, 32 k-points) to 5.3 min (144 atoms, 16 k-points) on 16 vCPUs (AMD EPYC), summing to 6.5 h.", "Our DFT code, r²SCAN DFPT permittivity and Born charges with their ground state (72 atoms, 12 k-points, further k-points of its own for the field's response): 67 s on 16 vCPUs (AMD EPYC).", "phonopy, phonon spectrum and thermal properties from given force constants (72 atoms): 27 s on 4 vCPUs (AMD EPYC).", "phonopy, phonon density of states from given force constants (72 atoms): 7 s on 4 vCPUs (AMD EPYC).", "Together these used 105 vCPU-hours."]}}